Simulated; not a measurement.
{"formula": "BaGaAsO", "space_group": "P6_3mc", "property": "refractive index and optical absorption", "method": {"name": "r²SCAN by independent particles, moved to HSE06's gap, without excitons, local fields, phonons or spin–orbit coupling", "program": "dft", "known_error": "In our tests on 54 crystals with direct gaps over 1.2 eV, it missed the refractive index measured below the gap by 3% on average, while Abbe numbers were about a quarter too high, and absorption near the edge was often only half the measured."}, "notes": ["The onsets share the error of HSE06's gap. In our tests on 150 semiconductors to which it gave 1 to 4 eV, HSE06 missed the measured gap by 0.3 eV on average, and was up to about 1 eV too narrow in ionic ones.", "The remaining notes are on the crystal's structure and ground state.", "The gap in r²SCAN is typically 20 to 30% too narrow, by our tests."], "caution": "Some of these results are doubtful; see the notes after them.", "structure": {"cell": {"a": 4.153, "c": 12.34}, "sites": [["Ba", "2b", "1/3", "2/3", 0], ["Ga", "2a", 0, 0, 0.222], ["As", "2b", "1/3", "2/3", 0.2901], ["O", "2a", 0, 0, 0.0718]], "relaxed_in": "r²SCAN", "starting_structure": "a guess, made by putting other elements into another crystal's structure, and relaxing or resizing it with learned potentials"}, "values": {"refractive_index_at_long_wavelengths": 2.7, "electronic_permittivity": 7.31, "refractive_index_at_589_nm": 2.94, "refractive_index_at_589_nm_by_polarisation": {"across c": 3.2, "along c": 2.39}, "birefringence_at_long_wavelengths": 0.623, "birefringence_at_589_nm": 0.816, "abbe_number": null, "onset_of_direct_absorption_at_1_per_μm_eV": 1.74, "onset_above_band_gap_eV": 0.04, "onset_of_direct_absorption_at_10_per_μm_eV": 1.86, "direct_absorption_at_589_nm_per_μm": 13, "efficiency_of_an_ideal_solar_cell_0.5_μm_thick_by_direct_absorption_percent": 27.7}, "ground_state": {"method": "r²SCAN", "program": "dft", "energy_above_hull_meV_per_atom": 0, "magnetic_order": "none"}, "notes_on_the_results": {"notes": ["Every transition is moved up by 0.36 eV, which makes the least direct gap 1.71 eV, as in HSE06. That is also its band gap.", "The transition across r²SCAN's least direct gap, at Γ, is forbidden or nearly so: its Kane energy 2|p|²/m is under 0.01 eV. The first transition at that point whose mean Kane energy is 1 eV or more lies 0.04 eV higher.", "Some polarisation reaches 1 per μm at 1.74 eV, and at 3.36 eV all of them do, a spread of 1.62 eV. By axis, it is first reached at 1.74 eV across c and 3.36 eV along c.", "Up to 9 eV, the mean ε₂, smoothed, has peaks of 3.6 at 2.0 eV, 15 at 3.8 eV, 7.2 at 4.6 eV and 8.2 at 6.7 eV.", "Light of 589 nm lies above the direct gap, so the index there is the real part of a complex one, which we haven't tested and which can change fast with the wavelength. The mean index doesn't rise from 656 nm to 486, where it is 3.29 and 2.87, so it has no Abbe number.", "Sunlight (AM1.5G) offers 22.3 mA/cm² above the band gap of 1.71 eV, of which a film 500 nm thick on a mirror, with no reflection at its front, absorbs 21.4. With only the radiative loss of a perfect absorber with that gap, a film's efficiency would be 27.7%.", "Spin–orbit coupling, which is left out, narrows the band gap by 0.10 eV, and may move the onsets by as much."]}, "run_times": {"this_property": ["HSE06 single point with band energies (8 atoms, 147 k-points, bands at 1 k-point): 41 s on 16 vCPUs (AMD EPYC).", "r²SCAN single point with independent-particle optics, 2 runs (8 atoms, 147 k-points): 12 s (1 k-point for the optics, 23 empty bands) and 3.4 min (45 empty bands) on 4 vCPUs (AMD EPYC).", "Together these used 25 vCPU-minutes."]}}